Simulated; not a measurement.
{"formula": "ZrS2", "space_group": "P-3m1", "property": "cell", "units": {"volume": "Å³ per atom", "a": "Å", "c": "Å"}, "notes": ["A calculated cell leaves out zero-point and thermal expansion, unless its method names them.", "The starting structure is a calculated one from the Materials Project, with 3 atoms in the primitive cell.", "A method without structure_from relaxed the crystal itself. Its time sums all of its runs on this crystal, with any search of magnetic orders. A method with structure_from starts from that ground state, whose runs its time leaves out, and so does one with relaxed_again_from, which then relaxes the crystal by its own method. Runs on elements and free atoms, which many crystals share, are mostly left out too. Machines differ, so like runs' times can differ severalfold. K-points are counted before symmetry."], "notes_on_several_methods": [{"methods": ["MACE-MPA-0 (a learned potential that was trained on PBE), at its own relaxed structure and not DFT's", "PET-MAD (a learned potential that was trained on r²SCAN), at its own relaxed structure and not DFT's", "PET-OMat (a learned potential that was trained on PBE), at its own relaxed structure and not DFT's", "PET-OMATPES (a learned potential that was trained on r²SCAN), at its own relaxed structure and not DFT's"], "note": "If its parts are held together only weakly, the volume can be far off, since the energy then changes little with the gaps between them and no potential has dispersion."}], "caution": "Some of these results are doubtful; see the notes after them.", "calculated": {"learned potentials": [{"method": "MACE-MPA-0 (a learned potential that was trained on PBE), at its own relaxed structure and not DFT's", "program": "UPET 0.3.1; MACE 0.3.16; ASE 3.30", "calculation": "a look by learned potentials", "values": {"volume": 24.54}, "vCPU_hours": 0.39, "longest_run": "The learned potentials MACE-MPA-0, PET-MAD, PET-OMat and PET-OMATPES, relaxation in each (32 atoms): 1.9 min on 4 vCPUs (AMD EPYC)", "time_is_shared_with": ["PET-MAD", "PET-OMATPES", "PET-OMat"]}, {"method": "PET-MAD (a learned potential that was trained on r²SCAN), at its own relaxed structure and not DFT's", "program": "UPET 0.3.1; MACE 0.3.16; ASE 3.30", "calculation": "a look by learned potentials", "values": {"volume": 23.67}, "vCPU_hours": 0.39, "longest_run": "The learned potentials MACE-MPA-0, PET-MAD, PET-OMat and PET-OMATPES, relaxation in each (32 atoms): 1.9 min on 4 vCPUs (AMD EPYC)", "time_is_shared_with": ["PET-OMATPES", "PET-OMat", "MACE-MPA-0"]}, {"method": "PET-OMat (a learned potential that was trained on PBE), at its own relaxed structure and not DFT's", "program": "UPET 0.3.1; MACE 0.3.16; ASE 3.30", "calculation": "a look by learned potentials", "values": {"volume": 25.35}, "vCPU_hours": 0.39, "longest_run": "The learned potentials MACE-MPA-0, PET-MAD, PET-OMat and PET-OMATPES, relaxation in each (32 atoms): 1.9 min on 4 vCPUs (AMD EPYC)", "time_is_shared_with": ["PET-MAD", "PET-OMATPES", "MACE-MPA-0"]}, {"method": "PET-OMATPES (a learned potential that was trained on r²SCAN), at its own relaxed structure and not DFT's", "program": "UPET 0.3.1; MACE 0.3.16; ASE 3.30", "calculation": "a look by learned potentials", "values": {"volume": 24.14}, "vCPU_hours": 0.39, "longest_run": "The learned potentials MACE-MPA-0, PET-MAD, PET-OMat and PET-OMATPES, relaxation in each (32 atoms): 1.9 min on 4 vCPUs (AMD EPYC)", "time_is_shared_with": ["PET-MAD", "PET-OMat", "MACE-MPA-0"]}], "the local density approximation": [{"method": "LDA", "program": "our DFT code", "values": {"volume": 21.09, "a": 3.595, "c": 5.653}, "vCPU_hours": 0.031, "longest_run": "Our DFT code, LDA relaxation (3 atoms, 756 k-points, 5 steps): 10 s on 4 vCPUs (Intel Xeon)"}], "GGAs": [{"method": "BLYP", "program": "our DFT code", "caution": "Some of these results are doubtful; see the notes after them.", "values": {"volume": 44.58, "a": 3.763, "c": 10.908}, "vCPU_hours": 0.1, "longest_run": "Our DFT code, BLYP relaxation (3 atoms, 400 k-points, 16 steps): 39 s on 4 vCPUs (Intel Xeon)"}, {"method": "PBE", "program": "VASP 6.6.1", "values": {"volume": 26.49, "a": 3.685, "c": 6.758}}, {"method": "PBE", "program": "our DFT code", "values": {"volume": 26.53, "a": 3.685, "c": 6.767}, "vCPU_hours": 0.033, "longest_run": "Our DFT code, PBE relaxation (3 atoms, 144 k-points, 12 steps): 11 s on 4 vCPUs (Intel Xeon)"}, {"method": "PBEsol", "program": "our DFT code", "values": {"volume": 22.36, "a": 3.628, "c": 5.886}, "vCPU_hours": 0.036, "longest_run": "Our DFT code, PBEsol relaxation (3 atoms, 700 k-points, 5 steps): 9 s on 4 vCPUs (Intel Xeon)"}, {"method": "PBEsol", "program": "VASP 6.6.1", "values": {"volume": 22.39, "a": 3.629, "c": 5.887}}, {"method": "revPBE", "program": "our DFT code", "caution": "Some of these results are doubtful; see the notes after them.", "values": {"volume": 33.62, "a": 3.711, "c": 8.457}, "vCPU_hours": 0.068, "longest_run": "Our DFT code, revPBE relaxation (3 atoms, 450 k-points, 13 steps): 29 s on 4 vCPUs (Intel Xeon)"}, {"method": "RPBE", "program": "our DFT code", "caution": "Some of these results are doubtful; see the notes after them.", "values": {"volume": 30.66, "a": 3.72, "c": 7.674}, "vCPU_hours": 0.034, "longest_run": "Our DFT code, RPBE relaxation (3 atoms, 144 k-points, 16 steps): 12 s on 4 vCPUs (Intel Xeon)"}], "GGAs with dispersion forces": [{"method": "BEEF-vdW", "program": "VASP 6.6.1", "values": {"volume": 24.77, "a": 3.697, "c": 6.28}}, {"method": "optB86b-vdW", "program": "VASP 6.6.1", "values": {"volume": 22.46, "a": 3.653, "c": 5.829}}, {"method": "optB88-vdW", "program": "VASP 6.6.1", "values": {"volume": 22.9, "a": 3.678, "c": 5.863}}, {"method": "PBE+D3", "program": "our DFT code", "values": {"volume": 21.81, "a": 3.635, "c": 5.72}, "vCPU_hours": 0.036, "longest_run": "Our DFT code, PBE+D3 relaxation (3 atoms, 700 k-points, 5 steps): 9 s on 4 vCPUs (Intel Xeon)"}, {"method": "rev-vdW-DF2", "program": "VASP 6.6.1", "values": {"volume": 22.47, "a": 3.657, "c": 5.82}}, {"method": "revPBE+D3", "program": "our DFT code", "values": {"volume": 20.97, "a": 3.611, "c": 5.572}, "vCPU_hours": 0.039, "longest_run": "Our DFT code, revPBE+D3 relaxation (3 atoms, 700 k-points, 5 steps): 11 s on 4 vCPUs (Intel Xeon)"}, {"method": "rVV10", "program": "VASP 6.6.1", "values": {"volume": 23.07, "a": 3.705, "c": 5.823}}, {"method": "vdW-DF-cx", "program": "VASP 6.6.1", "values": {"volume": 22.09, "a": 3.635, "c": 5.79}}, {"method": "vdW-DF2", "program": "VASP 6.6.1", "values": {"volume": 24.93, "a": 3.778, "c": 6.051}}, {"method": "vdW-DF3-opt2", "program": "VASP 6.6.1", "values": {"volume": 22.23, "a": 3.65, "c": 5.781}}], "meta-GGAs": [{"method": "LAK", "program": "VASP 6.6.1", "values": {"volume": 24.19, "a": 3.736, "c": 6.006}}, {"method": "MS2", "program": "VASP 6.6.1", "values": {"volume": 24.29, "a": 3.677, "c": 6.224}}, {"method": "OFR2", "program": "VASP 6.6.1", "values": {"volume": 23.08, "a": 3.658, "c": 5.976}}, {"method": "revTPSS", "program": "VASP 6.6.1", "caution": "Some of these results are doubtful; see the notes after them.", "values": {"volume": 29.31, "a": 3.662, "c": 7.569}}, {"method": "r²SCAN", "program": "our DFT code", "values": {"volume": 23.99, "a": 3.691, "c": 6.098}, "vCPU_hours": 0.031, "longest_run": "Our DFT code, r²SCAN relaxation (3 atoms, 600 k-points, 6 steps): 12 s on 4 vCPUs (Intel Xeon)"}, {"method": "r²SCAN", "program": "VASP 6.6.1", "values": {"volume": 23.99, "a": 3.691, "c": 6.1}}, {"method": "r²SCAN", "program": "ABINIT 10.8.3", "values": {"volume": 24.01, "a": 3.691, "c": 6.103}}, {"method": "r²SCAN+D3", "program": "our DFT code", "values": {"volume": 22.73, "a": 3.671, "c": 5.844}, "vCPU_hours": 0.046, "longest_run": "Our DFT code, r²SCAN+D3 relaxation (3 atoms, 700 k-points, 5 steps): 15 s on 4 vCPUs (Intel Xeon)"}, {"method": "r²SCAN+D4", "program": "our DFT code", "values": {"volume": 23.2, "a": 3.68, "c": 5.934}, "vCPU_hours": 0.044, "longest_run": "Our DFT code, r²SCAN+D4 relaxation (3 atoms, 700 k-points, 5 steps): 14 s on 4 vCPUs (Intel Xeon)"}, {"method": "r²SCAN+rVV10", "program": "our DFT code", "values": {"volume": 22.84, "a": 3.674, "c": 5.86}, "vCPU_hours": 0.041, "longest_run": "Our DFT code, r²SCAN+rVV10 relaxation (3 atoms, 144 k-points, 9 steps): 15 s on 4 vCPUs (AMD EPYC)"}, {"method": "r²SCAN-L", "program": "VASP 6.6.1", "values": {"volume": 23.7, "a": 3.682, "c": 6.055}}, {"method": "SCAN", "program": "VASP 6.6.1", "values": {"volume": 23.94, "a": 3.692, "c": 6.086}}], "hybrid functionals": [{"method": "B3LYP", "program": "our DFT code", "caution": "Some of these results are doubtful; see the notes after them.", "values": {"volume": 36.38, "a": 3.745, "c": 8.987}, "vCPU_hours": 0.47, "longest_run": "Our DFT code, B3LYP relaxation (3 atoms, 75 k-points, 22 steps): 72 s on 16 vCPUs (AMD EPYC)"}, {"method": "HSE06", "program": "our DFT code", "values": {"volume": 25.75, "a": 3.677, "c": 6.598}, "vCPU_hours": 0.46, "longest_run": "Our DFT code, HSE06 single point with band energies (3 atoms, 243 k-points, bands at 2 k-points): 39 s on 16 vCPUs (AMD EPYC)"}, {"method": "HSE06", "program": "VASP 6.6.1", "values": {"volume": 25.55, "a": 3.676, "c": 6.551}}, {"method": "HSE06+D3", "program": "our DFT code", "values": {"volume": 21.38, "a": 3.623, "c": 5.642}, "vCPU_hours": 0.33, "longest_run": "Our DFT code, r²SCAN+rVV10 relaxation (3 atoms, 800 k-points, 11 steps): 45 s on 4 vCPUs (Intel Xeon)"}, {"method": "HSEsol", "program": "our DFT code", "values": {"volume": 22.97, "a": 3.643, "c": 5.997}, "vCPU_hours": 0.24, "longest_run": "Our DFT code, r²SCAN relaxation (3 atoms, 800 k-points, 8 steps): 21 s on 4 vCPUs (Intel Xeon)"}, {"method": "PBE0", "program": "our DFT code", "values": {"volume": 25.82, "a": 3.676, "c": 6.619}, "vCPU_hours": 0.45, "longest_run": "Our DFT code, PBE0 relaxation (3 atoms, 75 k-points, 9 steps): 38 s on 16 vCPUs (AMD EPYC)"}, {"method": "r²SCAN0", "program": "our DFT code", "values": {"volume": 23.94, "a": 3.683, "c": 6.113}, "vCPU_hours": 0.31, "longest_run": "Our DFT code, r²SCAN0 relaxation (3 atoms, 75 k-points, 4 steps): 28 s on 16 vCPUs (AMD EPYC)"}, {"method": "r²SCANh", "program": "our DFT code", "values": {"volume": 23.98, "a": 3.688, "c": 6.108}, "vCPU_hours": 0.37, "longest_run": "Our DFT code, r²SCANh single point with band energies (3 atoms, 243 k-points, bands at 4 k-points): 54 s on 16 vCPUs (Intel Xeon)"}]}, "without_a_value": [{"methods": ["AM05 in VASP"], "why": "It gave no result. The electrons did not reach self-consistency."}], "notes_on_the_results": {"notes_on_several_methods": [{"methods": ["BLYP", "revPBE", "RPBE", "revTPSS", "B3LYP"], "note": "Its relaxation moved far from the starting structure, so its bonding may differ from the real crystal's."}, {"methods": ["BLYP", "revPBE", "RPBE", "revTPSS", "B3LYP"], "note": "Its layers, chains or molecules are all but unbound in this functional, so its volume probably depends on where the relaxation stopped."}]}}